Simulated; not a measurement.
{"formula": "Bi2CoSbO8", "space_group": "Cmmm", "property": "Bader charges", "method": {"name": "r²SCAN+U (U = 2.3 eV on Co), with Bader's analysis of the density", "program": "our DFT code", "known_error": "In our tests on over 100 crystals, our DFT code's and VASP's mean charges of an element differed by 0.01 e in the median, and by about 0.3 e at most, in perchlorates, where our DFT code's match a calculation with all the electrons."}, "notes": ["Sites are numbered by element in the order of the structure's list, and are given only where an element's atoms differ by 0.05 e or more.", "A Bader charge is not an oxidation state: in a salt it's usually smaller, and in an alloy it also counts how the atoms share the space.", "Our own script averages the atoms' charges, and gives any maximum of the density on a bond between two like atoms of a non-metal or metalloid to those atoms.", "Electrons between the atoms, as in an electride, count as an atom's unless the density has a maximum there.", "The values leave out spin–orbit coupling.", "The remaining notes are on the crystal's structure and ground state.", "r²SCAN+U can choose the wrong magnetic order, or give one to a crystal that really has none."], "caution": "The crystal's structure or ground state is in some doubt; see the notes after the results.", "values": {"mean_charges_e": {"Bi": 2.45, "Co": 1.49, "Sb": 3.03, "O": -1.18}, "charges_of_unlike_sites_e": {"O1": -1.11, "O2": -1.19, "O3": -1.2}, "mean_basin_volumes_Å3": {"Bi": 13.9, "Co": 9.8, "Sb": 9.4, "O": 13.4}}, "structure": {"cell": {"a": 6.785, "b": 6.803, "c": 6.682}, "sites": [["Bi", "4k", 0, 0, 0.2446], ["Co", "2b", 0.5, 0, 0], ["Sb", "2c", 0.5, 0, 0.5], ["O", "4g", 0.205, 0, 0], ["O", "4h", 0.2042, 0, 0.5], ["O", "8n", 0, 0.3157, 0.2668]], "relaxed_in": "r²SCAN+U (U = 2.3 eV on Co)", "starting_structure": "a calculated one from the Alexandria database"}, "ground_state": {"method": "r²SCAN+U", "program": "our DFT code", "energy_above_hull_meV_per_atom": 90, "magnetic_order": "antiferromagnetic", "kind_of_order_is_decided_in_this_method": false}, "notes_on_the_results": {"notes": ["The remaining notes are on the crystal's structure and ground state.", "The magnetic order is undecided, since the lowest states are too close to rank with confidence.", "The crystal comes out as a metal with its U, which suits insulators: a U favours moments, and an order of charges or orbitals that would open a gap can be missed."]}, "run_times": {"this_property": ["Our DFT code, r²SCAN+U single point with Bader charges (24 atoms, 288 k-points, spin-polarised): 73 s on 16 vCPUs (AMD EPYC)."]}}